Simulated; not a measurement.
{"series": "Wet etching by H₃PO₄, with 2 further water molecules: Si–OSiH₃, with F or OSiH₃ on the centre", "what_changes": "the number of OSiH₃ groups on the centre", "about": "These values are gathered from the members' own records, and the series may have further members that aren't given here. A pair of members is compared in the methods that have both. The methods disagree on it if two put it in opposite orders, each by more than any stated margin, and it's otherwise too close to tell if one is within that margin. Signs are counted likewise. A percentage is null where the mean size is within the margin. Agreement between methods doesn't show that they're right.", "quantities": [{"quantity": "the free-energy barrier at 25 °C, in kJ/mol, as the largest rise from the separate reactants, their complex or an intermediate", "methods_and_checks": ["Each cluster is a free molecule, whose name gives the bond that breaks after a dash, or as atoms 1 and 2 of its SMILES, and one step's rate isn't a film's etch rate. The functionals' values are def2-TZVPD single points by PySCF 2.15.1, in SMD water unless another continuum is named, on B3LYP-D4's structures, which a learned potential proposed, and with B3LYP-D4's vibrations. Any CCSD(T) is Psi4 1.11's DLPNO, with MP2's correction to the basis limit and ωB97M-V's solvation. The separate reactants are the cluster alone, and the etchant with its waters, each at 1 mol/L but for water, which is pure. Every method's barrier is along the path whose top is the lowest found by ωB97M-V, though it may start from a minimum beside that path, and every method's highest free energy is on that same path, which needn't be the lowest by the other methods. These calculations missed their check against measurements. ωB97M-V's barriers are 13 kJ/mol (17%) off on average for molecules in water, and order 49 of 53 clearly different pairs rightly, but its differences are about as far off as the measured ones are large. Against films' etch rates it's 27 kJ/mol (30%) off for Si, Ge and their compounds, and 44 (54%) too low for metals' oxides. It orders only 24 of 35 clear pairs of films rightly, and wrongly makes nitride faster than silica in dilute HF, and Ge slower than Si in H₂O₂."], "members": [{"member": "SiF₃–OSiH₃", "note": "Associative.", "ωB97M-V": 53.4, "PBE0-D3(BJ)": 57.2, "r²SCAN-D4": 49.2, "LC-ωPBE-D3(BJ)": 54.1, "ωB97M-V in C-PCM": 66.9}, {"member": "Si(OSiH₃)F₂–OSiH₃", "note": "Associative.", "ωB97M-V": 63.6, "PBE0-D3(BJ)": 66.7, "LC-ωPBE-D3(BJ)": 65.3, "ωB97M-V in C-PCM": 71.3}]}, {"quantity": "the path's highest free energy above the separate reactants at 25 °C, in kJ/mol", "methods_and_checks": ["Each cluster is a free molecule, whose name gives the bond that breaks after a dash, or as atoms 1 and 2 of its SMILES, and one step's rate isn't a film's etch rate. The functionals' values are def2-TZVPD single points by PySCF 2.15.1, in SMD water unless another continuum is named, on B3LYP-D4's structures, which a learned potential proposed, and with B3LYP-D4's vibrations. Any CCSD(T) is Psi4 1.11's DLPNO, with MP2's correction to the basis limit and ωB97M-V's solvation. The separate reactants are the cluster alone, and the etchant with its waters, each at 1 mol/L but for water, which is pure. Every method's barrier is along the path whose top is the lowest found by ωB97M-V, though it may start from a minimum beside that path, and every method's highest free energy is on that same path, which needn't be the lowest by the other methods. These calculations missed their check against measurements. ωB97M-V's barriers are 13 kJ/mol (17%) off on average for molecules in water, and order 49 of 53 clearly different pairs rightly, but its differences are about as far off as the measured ones are large. Against films' etch rates it's 27 kJ/mol (30%) off for Si, Ge and their compounds, and 44 (54%) too low for metals' oxides. It orders only 24 of 35 clear pairs of films rightly, and wrongly makes nitride faster than silica in dilute HF, and Ge slower than Si in H₂O₂."], "members": [{"member": "SiF₃–OSiH₃", "ωB97M-V": 53.4, "PBE0-D3(BJ)": 57.2, "r²SCAN-D4": 49.2, "LC-ωPBE-D3(BJ)": 54.1, "ωB97M-V in C-PCM": 66.9}, {"member": "Si(OSiH₃)F₂–OSiH₃", "ωB97M-V": 63.6, "PBE0-D3(BJ)": 66.7, "LC-ωPBE-D3(BJ)": 65.3, "ωB97M-V in C-PCM": 71.3}]}, {"quantity": "the free energy of the whole reaction with the neutral reagent, between separate molecules with no explicit water at 25 °C, in kJ/mol", "methods_and_checks": ["Each cluster is a free molecule, whose name gives the bond that breaks after a dash, or as atoms 1 and 2 of its SMILES, and one step's rate isn't a film's etch rate. The functionals' values are def2-TZVPD single points by PySCF 2.15.1, in SMD water unless another continuum is named, on B3LYP-D4's structures, which a learned potential proposed, and with B3LYP-D4's vibrations. Any CCSD(T) is Psi4 1.11's DLPNO, with MP2's correction to the basis limit and ωB97M-V's solvation. The separate reactants are the cluster alone, and the etchant with its waters, each at 1 mol/L but for water, which is pure.", "Against eight measured equilibria, ωB97M-V's net reactions are 28 kJ/mol (109%) too favourable for the four in which HF replaces a borate's OH, and 6 (47%) off on average for the rest."], "members": [{"member": "SiF₃–OSiH₃", "ωB97M-V": 25.9, "PBE0-D3(BJ)": 25.7, "r²SCAN-D4": 24.9, "LC-ωPBE-D3(BJ)": 26.6, "CCSD(T)": 26.6, "ωB97M-V in C-PCM": 27.4}, {"member": "Si(OSiH₃)F₂–OSiH₃", "ωB97M-V": 22.4, "PBE0-D3(BJ)": 22.9, "r²SCAN-D4": 22.5, "LC-ωPBE-D3(BJ)": 22.6, "CCSD(T)": 23.3, "ωB97M-V in C-PCM": 24.5}], "agreement": {"margin": 4.0, "all methods": {"on_each_member's_sign": {"agree": 2, "disagree": 0}, "on_each_pair's_order": {"agree": 0, "disagree": 0, "too_close_to_tell": 1}}, "PBE0-D3(BJ) against ωB97M-V": {"on_each_member's_sign": {"agree": 2, "disagree": 0}, "on_each_pair's_order": {"agree": 0, "disagree": 0, "too_close_to_tell": 1}, "mean_difference": 0.15, "mean_absolute_difference_as_percent_of_the_mean_size": 1.4, "mean_absolute_difference_in_changes_between_members_as_percent_of_their_mean_size": null}, "r²SCAN-D4 against ωB97M-V": {"on_each_member's_sign": {"agree": 2, "disagree": 0}, "on_each_pair's_order": {"agree": 0, "disagree": 0, "too_close_to_tell": 1}, "mean_difference": -0.45, "mean_absolute_difference_as_percent_of_the_mean_size": 2.3, "mean_absolute_difference_in_changes_between_members_as_percent_of_their_mean_size": null}, "LC-ωPBE-D3(BJ) against ωB97M-V": {"on_each_member's_sign": {"agree": 2, "disagree": 0}, "on_each_pair's_order": {"agree": 0, "disagree": 0, "too_close_to_tell": 1}, "mean_difference": 0.45, "mean_absolute_difference_as_percent_of_the_mean_size": 1.9, "mean_absolute_difference_in_changes_between_members_as_percent_of_their_mean_size": null}, "CCSD(T) against ωB97M-V": {"on_each_member's_sign": {"agree": 2, "disagree": 0}, "on_each_pair's_order": {"agree": 0, "disagree": 0, "too_close_to_tell": 1}, "mean_difference": 0.8, "mean_absolute_difference_as_percent_of_the_mean_size": 3.3, "mean_absolute_difference_in_changes_between_members_as_percent_of_their_mean_size": null}, "ωB97M-V in C-PCM against ωB97M-V": {"on_each_member's_sign": {"agree": 2, "disagree": 0}, "on_each_pair's_order": {"agree": 0, "disagree": 0, "too_close_to_tell": 1}, "mean_difference": 1.8, "mean_absolute_difference_as_percent_of_the_mean_size": 7.5, "mean_absolute_difference_in_changes_between_members_as_percent_of_their_mean_size": null}}}]}